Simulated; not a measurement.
{"material": "amorphous SiO₂/largely crystalline HfO₂ with an oxide layer of 75% Al and 25% Sn", "family": "dipole layers between amorphous silica and largely crystalline hafnia", "design": {"dopant": "Sn", "codopant": "Al", "share": 75}, "added_cations_1e14_per_cm2": {"Al": 5.44, "Sn": 1.81}, "method": "Learned potentials made this structure. NEP89 quenched the two films, and PET-MAD relaxed them, and then, with every mass set to 25 u, melted the middle of the stack at 5000 K, held it at 3200 K for 4.5 ps, cooled it to 1400 K in 9 ps and then to 100 K, and relaxed it. r²SCAN at 500 eV (PAW, Γ point, dipole correction) then relaxed it for up to 12 steps, towards 0.12 eV/Å. Atoms tagged 0 stayed where the potentials put them, and those tagged 2 moved as one body. The undoped stacks' and crystalline oxides' values were calculated beforehand in the DFT code, with the same PAW files. A threshold shift is the vacuum step of a blank, which is the same stack with a layer of HfO₂, less this stack's.", "check_against_measurements": "This method missed its check: for six elements, differences between mean shifts were 0.32 V off, where 0.25 was allowed and predicting no change gives 0.44. That supports a large change's direction, and not its size. The other quantities are unchecked. Measured with Al alone, in other stacks: +40 mV for each 10¹⁴/cm² (Suarez-Segovia et al., IEEE Electron Device Letters), and +0.12 V for 0.56 nm of its oxide (Zheng et al., IEEE Transactions on Electron Devices, 2022). No measured shift was compared for Sn.", "limits": "There is no silicon channel, gate metal or fixed charge, and the layer was put at the interface by hand. The potentials have no explicit long-range electrostatics. PET-MAD's energies favour large dipoles more than r²SCAN's do, so it probably exaggerates differences between layers. The slab's free faces can set its gap. The melt's height is fixed by an assumed volume for each oxide, which the added thickness mostly repeats.", "note": "This is one small glass. Its step scatters from glass to glass by 0.6 to 1.2 V, depending on the layer, so only the mean of many is a prediction. A state's shares are as the DFT code divides it among the atoms, and another division would give other shares.", "zero_of_the_shifts": "The blank only adds HfO₂ to HfO₂, which should shift nothing, yet its vacuum step lies 0.26 ± 0.05 V from that of the stack with no layer, for an unknown cause. So the zero of these shifts is unsure by about that much, and those from the blank were mostly more negative than the measured ones. This layer's mean shift is negative from the blank and positive from the stack with no layer, so the calculation doesn't show which way it moves a threshold.", "threshold_shift_of_all_cells_V": {"mean": -0.05, "standard_error": 0.076, "cells": 117, "mean_from_the_stack_with_no_layer": 0.253}, "r2SCAN": {"vacuum_step_hafnia_less_silica_eV": -2.133, "slab_gap_eV": 2.864, "highest_filled_state_shares": {"O": 0.96, "Si": 0.03, "Hf": 0.0, "Al": 0.01, "Sn": 0.0}, "lowest_empty_state_shares": {"O": 0.56, "Si": 0.01, "Hf": 0.03, "Al": 0.04, "Sn": 0.36}, "threshold_shift_V": 1.117, "largest_force_left_eV_per_angstrom": 0.201, "dopants": {"Al": {"effective_coordination_number": 4.05, "oxygen_bond_angstrom": 1.804, "share_of_its_oxygens_on_Si": 0.23, "share_of_its_oxygens_on_Hf": 0.64}, "Sn": {"effective_coordination_number": 3.93, "oxygen_bond_angstrom": 1.998, "share_of_its_oxygens_on_Si": 0.12, "share_of_its_oxygens_on_Hf": 0.5}}, "Si_O_Si_bridges": 44, "oxygens_on_one_Si": 8, "O_O_bonds": 0}, "structure_from_the_learned_potentials": {"cell_angstrom": [10.5, 10.5, 29.0], "elements": "O Si O O O Si Si Si Si O O Si O O O O Si O O O O O O Si O Si O O O O O Si O O O O Si O O Si O O Si O Si Si O O O Si Si Si Si O Si Si O Si O O O Si Si O O O O O O O O O O Hf O O O Hf Hf Hf O O O Hf O O O O Hf Hf Hf Hf O Hf Hf O O O O O Hf Hf O O O Hf Hf Hf O O O O O O O Hf O O O O O O O Hf O O Hf Hf Hf O O Hf O O O O Hf O O O O O O Hf O O Al Al O O Al Sn O Al O O Sn Al O Al O O O O O", "tags": "100111011111110000011000110101110111101010111000010100011101000001110001222211122121211111112122112221212221222211121112211212122111221122112212111111111111111111111", "positions_angstrom": [[7.964, 2.877, 13.474], [4.524, 10.298, 5.97], [1.972, 4.996, 6.516], [3.674, 0.022, 10.18], [2.006, 5.264, 10.784], [3.794, 3.331, 12.336], [3.104, 3.962, 7.087], [9.757, 7.003, 12.337], [5.346, 9.997, 14.222], [1.159, 8.473, 10.331], [8.296, 7.144, 13.012], [1.522, 8.506, 11.934], [3.124, 1.86, 12.115], [7.196, 4.262, 11.016], [4.598, 0.019, 7.608], [3.506, 0.895, 5.307], [0.924, 6.164, 6.982], [7.426, 4.479, 6.364], [9.435, 8.549, 8.68], [0.233, 5.731, 12.849], [6.783, 1.485, 11.386], [1.912, 10.171, 6.912], [0.801, 6.593, 8.551], [9.848, 1.529, 6.315], [0.08, 8.374, 12.68], [7.055, 8.193, 12.676], [3.828, 8.836, 5.746], [9.314, 1.053, 12.068], [4.62, 3.964, 6.42], [2.747, 4.438, 13.124], [4.317, 6.434, 10.054], [0.002, 7.624, 9.532], [3.237, 8.404, 8.265], [0.141, 2.631, 13.768], [6.018, 7.474, 11.688], [2.365, 7.178, 12.449], [3.526, 0.307, 11.804], [7.57, 10.186, 7.564], [9.283, 0.781, 14.678], [2.565, 8.672, 6.791], [7.672, 9.498, 11.958], [9.697, 3.078, 6.721], [9.232, 1.902, 13.422], [4.803, 10.438, 12.737], [5.699, 7.284, 10.119], [2.15, 1.126, 6.19], [9.974, 0.565, 7.628], [9.91, 5.659, 6.598], [6.497, 2.114, 6.951], [3.46, 5.085, 10.036], [7.138, 0.727, 6.38], [8.0, 0.457, 11.316], [8.919, 4.444, 7.07], [8.658, 4.427, 8.688], [4.135, 9.626, 8.893], [7.271, 4.827, 9.529], [5.427, 8.74, 9.442], [1.821, 5.633, 12.359], [6.092, 4.233, 8.566], [2.295, 9.859, 12.292], [2.488, 2.455, 7.086], [8.942, 10.105, 8.446], [6.124, 3.7, 7.022], [1.508, 7.546, 6.308], [8.492, 1.073, 5.535], [6.939, 6.449, 9.475], [8.593, 0.244, 9.843], [9.673, 6.85, 10.711], [3.309, 4.565, 8.552], [6.03, 0.002, 5.434], [0.724, 1.404, 5.458], [4.176, 3.918, 10.889], [3.581, 2.757, 21.875], [5.331, 3.874, 22.156], [0.084, 5.284, 21.674], [5.324, 5.245, 23.625], [9.712, 6.419, 17.71], [7.147, 0.305, 19.565], [7.065, 5.637, 19.613], [7.084, 1.291, 23.266], [7.082, 0.034, 21.684], [9.008, 1.385, 19.638], [1.83, 10.495, 23.638], [5.395, 2.853, 18.395], [7.078, 8.008, 21.866], [5.306, 9.373, 19.878], [1.936, 9.376, 20.059], [1.641, 6.703, 19.354], [0.42, 1.984, 15.587], [3.602, 0.346, 19.586], [10.422, 5.636, 19.551], [1.863, 2.915, 18.462], [3.569, 5.285, 21.674], [8.81, 2.946, 18.38], [8.834, 3.873, 22.159], [8.828, 5.248, 23.626], [3.651, 1.85, 18.183], [5.282, 4.15, 19.943], [8.836, 10.495, 23.636], [5.331, 10.496, 23.639], [5.328, 9.126, 22.166], [3.502, 5.644, 19.522], [3.578, 0.033, 21.682], [2.996, 9.897, 17.83], [0.083, 2.758, 21.877], [3.574, 6.536, 23.26], [1.832, 3.875, 22.162], [0.252, 0.17, 19.454], [0.083, 0.035, 21.678], [0.077, 8.009, 21.87], [5.335, 2.438, 23.685], [1.824, 7.688, 23.689], [8.669, 4.209, 20.041], [5.281, 6.598, 20.051], [5.417, 1.379, 19.86], [3.582, 1.288, 23.266], [6.209, 8.614, 14.001], [8.762, 6.784, 19.907], [5.108, 5.36, 15.533], [1.834, 2.438, 23.693], [5.329, 7.685, 23.688], [9.017, 2.355, 16.475], [0.46, 8.949, 18.007], [7.076, 6.538, 23.255], [1.972, 4.201, 20.033], [7.074, 5.284, 21.67], [7.9, 0.517, 16.196], [8.829, 9.126, 22.162], [0.083, 1.287, 23.266], [2.656, 2.108, 15.823], [3.704, 7.437, 18.33], [8.652, 8.188, 18.218], [7.085, 2.759, 21.872], [8.824, 7.688, 23.686], [7.211, 9.75, 17.883], [1.843, 1.451, 19.93], [1.827, 9.126, 22.163], [3.577, 8.009, 21.875], [0.517, 1.46, 17.828], [3.463, 4.34, 17.829], [1.828, 5.246, 23.636], [8.832, 2.438, 23.692], [8.907, 9.407, 19.885], [0.077, 6.54, 23.259], [6.831, 7.231, 18.208], [6.442, 0.476, 14.953], [6.751, 3.042, 12.214], [5.316, 7.919, 18.864], [0.94, 4.09, 15.951], [8.232, 5.178, 15.562], [2.911, 0.204, 16.193], [3.831, 3.852, 15.725], [1.223, 10.412, 15.669], [0.256, 8.97, 16.106], [7.085, 4.351, 17.944], [5.173, 3.25, 13.153], [10.126, 5.631, 15.88], [6.666, 4.598, 16.078], [0.528, 7.351, 15.489], [2.126, 8.335, 18.583], [4.102, 9.941, 15.233], [7.092, 1.718, 18.012], [5.592, 3.035, 16.328], [9.03, 9.25, 16.374], [0.061, 3.993, 18.378]]}, "structure_after_r2SCAN": {"cell_angstrom": [10.5, 10.5, 29.0], "elements": "O Si O O O Si Si Si Si O O Si O O O O Si O O O O O O Si O Si O O O O O Si O O O O Si O O Si O O Si O Si Si O O O Si Si Si Si O Si Si O Si O O O Si Si O O O O O O O O O O Hf O O O Hf Hf Hf O O O Hf O O O O Hf Hf Hf Hf O Hf Hf O O O O O Hf Hf O O O Hf Hf Hf O O O O O O O Hf O O O O O O O Hf O O Hf Hf Hf O O Hf O O O O Hf O O O O O O Hf O O Al Al O O Al Sn O Al O O Sn Al O Al O O O O O", "tags": "100111011111110000011000110101110111101010111000010100011101000001110001222211122121211111112122112221212221222211121112211212122111221122112212111111111111111111111", "positions_angstrom": [[8.167, 3.052, 13.388], [4.524, 10.298, 5.97], [1.972, 4.996, 6.516], [3.711, 0.044, 10.176], [2.034, 5.256, 10.756], [3.794, 3.348, 12.276], [3.104, 3.962, 7.087], [9.811, 7.057, 12.312], [5.632, 10.185, 14.153], [1.196, 8.507, 10.301], [8.356, 7.198, 12.98], [1.589, 8.536, 11.895], [3.19, 1.865, 12.114], [7.204, 4.342, 10.998], [4.598, 0.019, 7.608], [3.506, 0.895, 5.307], [0.924, 6.164, 6.982], [7.426, 4.479, 6.364], [9.435, 8.549, 8.68], [0.318, 5.823, 12.88], [6.847, 1.546, 11.437], [1.912, 10.171, 6.912], [0.801, 6.593, 8.551], [9.848, 1.529, 6.315], [0.142, 8.424, 12.635], [7.122, 8.244, 12.66], [3.828, 8.836, 5.746], [9.403, 1.158, 11.981], [4.62, 3.964, 6.42], [2.846, 4.499, 13.053], [4.353, 6.438, 10.08], [0.031, 7.649, 9.514], [3.237, 8.404, 8.265], [0.388, 2.867, 13.455], [6.077, 7.522, 11.68], [2.438, 7.205, 12.383], [3.616, 0.311, 11.797], [7.57, 10.186, 7.564], [9.657, 1.071, 14.562], [2.565, 8.672, 6.791], [7.759, 9.558, 11.971], [9.697, 3.078, 6.721], [9.468, 2.098, 13.271], [4.938, 10.498, 12.683], [5.725, 7.308, 10.117], [2.15, 1.126, 6.19], [9.974, 0.565, 7.628], [9.91, 5.659, 6.598], [6.497, 2.114, 6.951], [3.496, 5.094, 10.017], [7.138, 0.727, 6.38], [8.063, 0.511, 11.314], [8.919, 4.444, 7.07], [8.658, 4.427, 8.688], [4.135, 9.626, 8.893], [7.276, 4.863, 9.491], [5.429, 8.752, 9.446], [1.884, 5.669, 12.319], [6.092, 4.233, 8.566], [2.395, 9.86, 12.293], [2.488, 2.455, 7.086], [8.942, 10.105, 8.446], [6.124, 3.7, 7.022], [1.508, 7.546, 6.308], [8.492, 1.073, 5.535], [6.952, 6.48, 9.442], [8.573, 0.266, 9.825], [9.728, 6.86, 10.701], [3.309, 4.565, 8.552], [6.03, 0.002, 5.434], [0.724, 1.404, 5.458], [4.243, 3.92, 10.862], [4.131, 3.071, 21.718], [5.881, 4.188, 21.999], [0.634, 5.598, 21.517], [5.874, 5.558, 23.468], [10.185, 6.78, 17.551], [7.658, 0.658, 19.424], [7.583, 5.924, 19.432], [7.634, 1.605, 23.108], [7.631, 0.348, 21.526], [9.562, 1.676, 19.576], [2.38, 10.808, 23.48], [5.898, 3.186, 18.199], [7.628, 8.322, 21.709], [5.83, 9.67, 19.746], [2.463, 9.666, 19.934], [2.159, 6.997, 19.214], [0.811, 2.443, 15.321], [4.123, 0.6, 19.402], [10.91, 5.997, 19.395], [2.443, 3.272, 18.317], [4.119, 5.598, 21.517], [9.533, 3.173, 18.236], [9.384, 4.186, 22.002], [9.378, 5.561, 23.469], [4.151, 1.984, 17.773], [5.896, 4.425, 19.819], [9.386, 10.809, 23.478], [5.881, 10.809, 23.482], [5.878, 9.439, 22.009], [4.057, 5.933, 19.38], [4.128, 0.347, 21.525], [3.447, 10.13, 17.726], [0.633, 3.071, 21.72], [4.124, 6.85, 23.102], [2.381, 4.189, 22.005], [0.77, 0.484, 19.329], [0.633, 0.349, 21.521], [0.627, 8.323, 21.712], [5.885, 2.751, 23.528], [2.373, 8.002, 23.532], [9.233, 4.508, 19.831], [5.824, 6.897, 19.906], [5.866, 1.71, 19.632], [4.132, 1.602, 23.108], [6.313, 8.7, 13.994], [9.262, 7.116, 19.766], [5.736, 5.46, 15.234], [2.384, 2.751, 23.536], [5.879, 7.999, 23.53], [9.435, 2.726, 16.278], [0.954, 9.302, 17.913], [7.626, 6.852, 23.098], [2.554, 4.478, 19.908], [7.624, 5.597, 21.513], [8.257, 0.876, 16.046], [9.379, 9.439, 22.005], [0.633, 1.6, 23.109], [3.153, 2.55, 15.51], [4.224, 7.722, 18.204], [9.119, 8.538, 18.067], [7.635, 3.072, 21.715], [9.374, 8.001, 23.529], [7.625, 10.106, 17.74], [2.425, 1.756, 19.717], [2.377, 9.439, 22.006], [4.126, 8.322, 21.718], [0.89, 1.922, 17.765], [4.12, 4.554, 17.817], [2.378, 5.559, 23.479], [9.382, 2.752, 23.535], [9.39, 9.727, 19.73], [0.627, 6.853, 23.102], [7.338, 7.555, 18.053], [6.881, 0.606, 14.696], [6.898, 3.116, 12.182], [5.831, 8.22, 18.723], [1.198, 4.432, 15.654], [8.746, 5.559, 15.357], [3.408, 0.719, 16.247], [4.662, 3.833, 15.154], [1.696, 10.924, 15.671], [0.756, 9.44, 16.03], [7.522, 4.702, 17.745], [5.192, 3.299, 13.174], [10.595, 6.076, 15.69], [7.292, 4.837, 15.927], [0.993, 7.815, 15.385], [2.632, 8.617, 18.451], [4.503, 10.359, 15.254], [7.689, 2.096, 17.961], [6.293, 3.146, 16.108], [9.526, 9.707, 16.323], [0.694, 4.398, 18.198]]}, "run_times": ["melt and quench of 2 cells with the learned potential PET-MAD, 64 runs (165 atoms): 2,051 to 6,573 s each on 4 vCPUs (AMD EPYC, Intel Xeon).", "r²SCAN relaxation, 127 runs (165 atoms): 98 to 1,062 s each on 16 vCPUs (AMD EPYC, Intel Xeon).", "HSE06 single point, 3 runs (165 atoms): 389 to 684 s each on 16 vCPUs (AMD EPYC)."]}